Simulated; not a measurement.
{"step": "Ta(NH3)Br3* → Ta(NH3)Br2* + Br*", "face": "ε-TaN(10-11)", "about": "Part of a network of reactions for the thermal atomic layer deposition of TaN on itself. The slab was cut from the crystal at rev-vdW-DF2's lattice (a = 5.210, c = 2.913 Å), and is 9.2 Å thick, with its lowest 58% of atoms held and N outermost. In rev-vdW-DF2 it had the lowest surface energy of 12 endings with the film's own formula, of 4 low-index faces that aren't polar, each in its smallest cell. In rev-vdW-DF2's tests of this slab with Cl, CO and an adatom, a finer k-mesh than the energies' moved an energy of adsorption by up to 0.02 eV (0.7%), a wider cell (where the site was the same) by 0.006 eV (0.3%), and more held layers by 0.03 eV (1.1%), where the percentages are of those energies' mean size. Vibrations are taken on a rigid slab, so by the reduced mass the stretch of a bond to one of its N, other than H's, can be a quarter or more too low. The film is taken to be this form of the crystal, though it may grow in another, or be amorphous.", "method": "Plane-wave PAW DFT in our DFT code. rev-vdW-DF2 made the structures and vibrations, from starts that learned potentials proposed, and r²SCAN+rVV10, optB88-vdW and RPBE are single points on those structures. optB88-vdW is close kin to rev-vdW-DF2, so their agreement shows little, and RPBE has no dispersion, so it binds large fragments too weakly. A star marks what is adsorbed. Each fragment is alone in its cell on a clean face, where a film that grows is crowded and rough. Energies are electronic, with no zero-point energy unless they say so. The slab is Ta48N48, with its lowest 56 atoms held, in a cell of 1.12 nm² by 27.5 Å, with a dipole correction. Its k-mesh is 2×2 shifted for structures and 3×3 shifted for energies, which are extrapolated from a Gaussian smearing of 0.2 eV. Each energy had a search for lower electronic states. rev-vdW-DF2's also tested for a magnet, and the other methods have spin only where it found one. Wavenumbers are with the slab held still, so by the reduced mass the stretch of a bond to one of its atoms is too low, by up to about half where that atom is much the lighter. Reactants and products are each at their lowest found, and apart, from runs that aren't among those timed here. Atoms count as bonded within 1.22 times the sum of their covalent radii plus 0.1 Å, and hollows of different stacking aren't told apart.", "search": "The learned potential PET-MAD began 18 scans and 40 guesses with the bonds half made, and refined the lowest, which it also tried at 24 other places. Another learned potential climbed from 32 copies of the lowest tops. DFT tried 3 of the lowest paths, and a lower one may exist. Moves between sites and conformers are taken to be faster than the step. One calculator jumped between all these structures, which is the likely cause of any warning on its trajectory's energy.", "known_errors": ["Against 15 barriers of small molecules on Ru, Rh, Ir and NiAl, derived from measurements (three are those of functionals that match molecular beams, one of them RPBE), the mean absolute error was 0.41 eV (46% of the mean size) in rev-vdW-DF2, 0.50 (55%) in r²SCAN+rVV10, 0.35 (39%) in optB88-vdW and 0.16 (18%) in RPBE. On average rev-vdW-DF2 put the 7 from the gas 0.56 eV (77%) too low, the 5 splittings on the surface 0.29 eV (31%) too low and the 3 recombinations 0.28 eV (22%) too high. In rev-vdW-DF2, 29 differences between them of over 0.2 eV (0.87 on average) were 58% off, and 86% had the right sign. So rev-vdW-DF2 missed our pass mark (0.2 eV and 25%, with differences under 50% off and 85% right in sign). RPBE met it. Trends between faces are barely tested. No measured case had a halogen, a precursor or a large ligand, or was on Mo or a silicide.", "In all 26 whole reactions that were checked against tabulated enthalpies (of metal halides, carbonyls and RuO₄), all four methods put the way from the gaseous precursor to the film too far uphill, by a mean 1.6 to 1.9 eV a molecule (47% to 57% of the mean size). Their spread doesn't show this error, and how it's shared among the steps is unknown.", "A random 162 steps were searched again on PET-MAD alone, about three times as hard and from another seed. In rev-vdW-DF2 its top was over 0.1 eV lower (about 14% of a typical barrier) in 24, and that much higher in 11. Only 10 of the lower ones were converged saddles that lead to the products, and those were at most 0.5 eV lower.", "As a test of the program alone, VASP made r²SCAN+rVV10 single points on the same structures for 1099 steps of smaller fragments without spin. Its barriers differed from our DFT code's by a mean 0.004 eV (0.6% of their mean size), and by at most 0.03."], "outcome": "The top is a saddle that was converged on DFT's forces, with a negative curvature along its mode. DFT relaxations from its two sides gave the structures before and after it. Those could stop at 0.05 eV/Å, so either may be a shelf and no true minimum.", "top_above_the_reactants_eV": {"rev-vdW-DF2": 0.17, "r²SCAN+rVV10": 0.2, "optB88-vdW": 0.16, "RPBE": 0.09, "range": "0.11 eV, 71% of their mean size (0.04 eV without RPBE)"}, "reaction_energy_eV": {"rev-vdW-DF2": -0.48, "r²SCAN+rVV10": -0.49, "optB88-vdW": -0.48, "RPBE": -0.61, "range": "0.13 eV, 25% of their mean size (0.01 eV without RPBE)", "signs": "agree"}, "rates": {"about": "By transition-state theory, at kT/h over the highest in free energy of the top and the two sides, with no tunnelling, diffusion or count of equivalent paths. Where two fragments meet, a constant is per site, and is to be multiplied by both coverages. The adsorbate's atoms vibrate harmonically on a rigid slab, with imaginary modes and those under 50 cm⁻¹ raised to that, which understates the entropy of what is loosely bound.", "°C": [200, 300, 400], "forward": {"rev-vdW-DF2_zero_point_change_to_the_top_eV": -0.02, "rev-vdW-DF2_prefactor_over_the_top_at_300_°C_per_s": "9.7e+12", "log10_rate_constant_per_s": {"rev-vdW-DF2": [11.3, 11.6, 11.8], "r²SCAN+rVV10": [11.0, 11.4, 11.6], "optB88-vdW": [11.4, 11.7, 11.9], "RPBE": [12.1, 12.3, 12.4], "range": [1.1, 0.9, 0.8], "range_without_RPBE": [0.4, 0.3, 0.3]}}, "backward": {"rev-vdW-DF2_zero_point_change_to_the_top_eV": -0.01, "rev-vdW-DF2_prefactor_over_the_top_at_300_°C_per_s": "2.5e+12", "log10_rate_constant_per_s": {"rev-vdW-DF2": [5.5, 6.7, 7.5], "r²SCAN+rVV10": [5.2, 6.4, 7.3], "optB88-vdW": [5.7, 6.9, 7.7], "RPBE": [5.0, 6.3, 7.2], "range": [0.7, 0.6, 0.5], "range_without_RPBE": [0.5, 0.5, 0.4]}}}, "in_rev-vdW-DF2": {"apart": {"Ta(NH3)Br3*": "Ta to 2 N and 5 Ta; Br to 2 Ta; Br to 1 Ta (×2)", "Ta(NH3)Br2*": "Ta to 2 N and 5 Ta; Br to 2 Ta; Br to 1 Ta", "Br*": "Br to 2 Ta"}, "along_the_path": {"before": {"eV_against_the_top_on_the_structures_mesh": -0.17, "parting_Ta1–Br4_Å": 2.73, "bonded": "Ta to 2 N and 5 Ta; Br to 2 Ta; Br to 1 Ta (×2)"}, "top": {"eV_against_the_top_on_the_structures_mesh": 0.0, "parting_Ta1–Br4_Å": 3.39, "bonded": "Ta to 2 N and 5 Ta; Br to 2 Ta; Br to 1 Ta (×2)"}, "after": {"eV_against_the_top_on_the_structures_mesh": -0.42, "parting_Ta1–Br4_Å": 4.36, "bonded": "Ta to 2 N and 4 Ta; Br to 2 Ta; Br to 1 Ta (×2)"}}, "at_the_top": {"bonds_to_the_slab_Å": {"Ta1–N(s)": [2.07, 2.1], "Ta1–Ta(s)": [2.62, 3.11, 3.37, 3.5, 3.65], "Br2–Ta(s)": [2.76, 3.02], "Br3–Ta(s)": [2.87], "Br4–Ta(s)": [2.61]}, "own_bonds_Å": {"Ta1–Br2": 2.83, "Ta1–Br3": 2.64, "Ta1–N5": 2.32, "N5–H6": 1.03, "N5–H7": 1.02, "N5–H8": 1.03}, "bader_charge_e": -0.19, "bader_charges_e": {"Ta1": 1.6, "Br2": -0.63, "Br3": -0.61, "Br4": -0.62, "N5": -1.09, "H6": 0.39, "H7": 0.38, "H8": 0.4}, "work_function_eV": {"clean": 4.28, "with_it": 3.43}, "d_band_centre_of_the_bonded_atoms_when_clean_eV": 0.92, "largest_move_of_a_slab_atom_Å": 0.17, "wavenumbers_cm-1": "67i 14 41 45 59 68 84 90 102 117 139 158 162 165 195 350 574 598 1194 1580 1598 3317 3416 3444", "structure_Å": "Ta1 0.00 0.00 1.01; Br2 2.11 -1.78 1.62; Br3 1.58 1.93 1.89; Br4 -2.71 1.75 2.04; N5 -0.83 -0.79 3.03; H6 -0.74 -1.81 3.05; H7 -0.34 -0.41 3.85; H8 -1.82 -0.54 3.13; Ta(s) -1.18 -0.20 -1.33; Ta(s) 0.75 2.40 -0.82; Ta(s) 0.76 -2.86 -0.86; N(s) 0.91 0.34 -0.85; Ta(s) -2.34 2.39 -0.46; Ta(s) 3.01 -0.24 -0.49; N(s) -0.71 -1.75 0.15"}}, "run_times": ["a search for a fragment's poses with the learned potential PET-MAD (104 atoms): 810 s on 16 vCPUs (AMD EPYC).", "a search for a step's saddles with the learned potential PET-MAD (104 atoms): 902 s on 16 vCPUs (Intel Xeon).", "rev-vdW-DF2 search for a saddle and its ends in our DFT code, with the learned potential PET-MAD choosing the steps, 2 runs (104 atoms): 992 to 1,800 s each on 16 vCPUs (AMD EPYC).", "rev-vdW-DF2 relaxation of a slab in our DFT code (96 atoms): 72 s on 16 vCPUs (AMD EPYC).", "rev-vdW-DF2 single point on a slab in our DFT code, with a search for lower electronic states, 3 runs (96 to 104 atoms): 88 to 859 s each on 16 vCPUs (AMD EPYC, Intel Xeon).", "r²SCAN+rVV10 single point on a slab in our DFT code, with a search for lower electronic states, 2 runs (96 to 104 atoms): 280 to 884 s each on 16 vCPUs (AMD EPYC, Intel Xeon).", "optB88-vdW single point on a slab in our DFT code, with a search for lower electronic states, 2 runs (96 to 104 atoms): 107 to 127 s each on 16 vCPUs (AMD EPYC, Intel Xeon).", "RPBE single point on a slab in our DFT code, with a search for lower electronic states, 2 runs (96 to 104 atoms): 103 to 312 s each on 16 vCPUs (Intel Xeon).", "searches for saddles and their ends with a learned potential, and not DFT (104 atoms): 39 s on one shared H100.", "rev-vdW-DF2 force constants of an adsorbate by finite differences in our DFT code, 2 runs (104 atoms): 1,103 to 2,051 s each on 16 vCPUs (Intel Xeon)."]}